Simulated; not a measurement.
{"formula": "NaBC4O8", "space_group": "Cmcm", "property": "surface energy and band edges", "of": {"face": "(0 0 1)", "termination": "O, with O at 0.29 Å and C at 0.69 Å beneath it as cut"}, "method": {"name": "r²SCAN on a slab, with HSE06 for the band edges that are marked so", "program": "dft", "known_error": "In our tests on ten faces, ionisation energies were on average 0.4 eV off in HSE06 and 0.8 in r²SCAN, and up to 1.1 and 1.7 too low (MgO), and seven faces' affinities 0.3 and 0.4 eV off on average, and up to 0.9 and 1.2; the surface energy is untested."}, "notes": ["The band edges are the crystal's own, and leave out the face's states in the gap.", "The cut breaks 4.8 Na–O (2.52 Å) bonds per nm², for the two new faces together.", "The slab is bare and stoichiometric. A learned potential (PET-OMat) chose its cut and starting positions, from which r²SCAN relaxed it, with its middle held. A reconstruction may have been missed.", "The remaining notes are on the crystal's structure and ground state.", "The gap in r²SCAN is typically 20 to 30% too narrow, by our tests."], "caution": "Some of these results are doubtful; see the notes after them.", "structure": {"cell": {"a": 8.075, "b": 10.301, "c": 7.795}, "sites": [["Na", "4c", 0, 0.068, 0.25], ["B", "4c", 0, 0.5671, 0.25], ["C", "8f", 0, 0.2247, 0.652], ["C", "8g", 0.0948, 0.3587, 0.25], ["O", "8f", 0, 0.1288, 0.5632], ["O", "8f", 0, 0.3465, 0.5997], ["O", "8g", 0.1458, 0.48, 0.25], ["O", "8g", 0.1793, 0.2621, 0.25]], "relaxed_in": "r²SCAN", "starting_structure": "a measured one from the Crystallography Open Database", "slab": {"atoms": 84, "thickness_A": 23.4, "surface_cell": {"a": 6.54, "b": 6.54, "gamma": 103.8}}}, "values": {"surface_energy_J_per_m2": 0.12, "ionisation_energy_eV": 8.1, "electron_affinity_eV": 4.06, "ionisation_energy_hse06_eV": 8.99, "electron_affinity_hse06_eV": 3.58, "gap_at_face_eV": 3.8, "filled_surface_states_above_valence_top_eV": 0.24, "tensile_surface_stress_averaged_over_directions_N_per_m": 0.2, "outer_atoms_move_out_from_slab_middle_A": {"O": -0.07}}, "ground_state": {"method": "r²SCAN", "program": "dft", "energy_above_hull_meV_per_atom": 82, "magnetic_order": "none"}, "notes_on_the_results": {"notes": ["The face is weakly bound and r²SCAN lacks long-range dispersion forces, so its surface energy may be too low."]}, "run_times": {"this_property": ["The learned potential PET-OMat, first guess at the structure, which DFT may not use (28 atoms): 11 s on 4 vCPUs (AMD EPYC).", "The learned potential PET-OMat, screening and relaxations of candidate slabs, 4 runs: from 1.9 min (at most 128 atoms, 1 face) to 9.8 min (at most 128 atoms, 13 faces) on 16 vCPUs (AMD EPYC), summing to 20 min.", "r²SCAN relaxation in a fixed cell, 8 runs (cell with vacuum): from 25 s (56 atoms, 9 k-points, 5 steps) to 3.5 min (112 atoms, 4 k-points, 14 steps) on 16 vCPUs (Intel Xeon), summing to 11 min.", "r²SCAN single point, 11 runs (cell with vacuum): from 17 s (84 atoms, 6 k-points) to 98 s (168 atoms, 4 k-points) on 16 vCPUs, summing to 8.0 min.", "r²SCAN single point, 4 runs: from 21 s (28 atoms, 36 k-points) to 32 s (28 atoms, 4×4×4 k-mesh) on 4 vCPUs (Intel Xeon), summing to 1.9 min.", "r²SCAN single point with band energies, 4 runs (cell with vacuum): from 54 s (140 atoms, 6 k-points, bands at 14 k-points) to 3.0 min (168 atoms, 4 k-points, bands at 14 k-points) on 16 vCPUs (Intel Xeon), summing to 7.0 min.", "r²SCAN single point with band energies, 2 runs (28 atoms, bands at 1 k-point): 15 s (3×3×3 k-mesh) and 19 s (36 k-points) on 4 vCPUs (Intel Xeon).", "HSE06 single point with band energies (28 atoms, 3×3×3 k-mesh, bands at 6 k-points): 18 s on 16 vCPUs (Intel Xeon).", "HSE06 single point, 4 runs (4 k-points, cell with vacuum): from 24 s (56 atoms) to 5.3 min (112 atoms) on 16 vCPUs (Intel Xeon), summing to 12 min.", "Together these used 16 vCPU-hours.", "These runs were for 4 cuts of its faces together."]}}